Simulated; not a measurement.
{"property": "migration barrier of a dopant or an impurity", "host": "BeO", "host_structure": "wurtzite", "guest": "N", "defect": "interstitial N", "charge": -1, "unpaired_electrons": 0, "choice_of_charge": "A rough first look in r²SCAN tried the charges +3, +1, −1 and −3. This one was taken as the lowest of those over part of the gap. It needn't be the stable one at a given Fermi level.", "definition": "The highest point of the lowest path that was found on which the guest can travel without end in at least one direction, counted from the defect's lowest form (a form is a relaxed local minimum), at a fixed charge and spin. As for diffusion in equilibrium, the path needn't pass through that form, though a guest that starts there has to get out of it first. The guest may take a host atom's site while that atom stays beside it (within 3.3 Å for the lowest form, unless the path has a lower one, and about 4.6 Å on the way, or 0.3 Å more in the larger cell). It leaves out the energy to form the defect, and any trapping at others.", "method": "Plane-wave PAW DFT in our DFT code, on the host's r²SCAN lattice, with the supercell fixed and all atoms free. Forms were relaxed from many starts and joined by climbing-image elastic bands, in r²SCAN at 420 eV, in 144 sites with one mean-value k-point. The search then went on from its low forms and hops in 432 sites with the Γ point. In all it took 125 relaxations and 120 bands in r²SCAN. r²SCAN's barrier is from single points on the deciding structures, at 520 eV with one mean-value k-point. HSE06's adds to each of those the change from r²SCAN to HSE06 in the 144-site cell, where both relaxed the forms and the bands. HSE06 had no search of its own. The barrier has no spin polarisation. Single points at 420 eV, with the searches' k-points, then tested the lowest form and the highest saddle against r²SCAN's triplet and, if that lay under 2.5 eV above, against a start with opposite spins. Warnings about magnetism can come from those. A charged cell has a uniform background, and no correction, which would nearly cancel in a barrier. There is no zero-point, thermal, spin–orbit or added dispersion term.", "known_errors": "Against measured barriers of interstitials, r²SCAN missed 13 in covalent semiconductors, mostly silicon, by 0.11 eV on average (at worst 0.75 too low); 5 of H, Li and He in TiO₂, SnO₂ and In₂O₃ by 0.42 eV on average (at worst 1.15 too low); and 10 loosely measured ones, most in nitrides, by 0.43 eV on average (at worst 1.15 too low). HSE06 did about as well. None was of a halogen or in HfO₂, ZrO₂ or Al₂O₃, and a measured barrier can include trapping or be along a harder direction. The search can miss a lower form or path. A second one, with other random starts and twice the effort, moved 3 of 97 barriers by over 0.1 eV. VASP, on the same structures, came within 0.02 eV of 18 r²SCAN barriers of closed-shell defects in hosts with a gap, on average, and 0.11 at worst.", "migration_barrier_eV": {"r2SCAN": 1.69, "HSE06": 1.89}, "r2SCAN_barrier_is_for_travel": "in all three dimensions", "directions": {"about": "These are r²SCAN's as relaxed, and those by extent count from form A. Directions and planes are in the conventional cell, and stand for their equivalents, which together may span more dimensions than one path does. All but the lowest had a lighter search, and so are upper bounds.", "r2SCAN_barriers_by_extent_of_travel_eV": {"in all three dimensions": 1.69}}, "path": {"about": "Structures and energies here are r²SCAN's as relaxed, before the final single points, and energies count from form A. A letter stands for all of a form's copies by symmetry, and a hop may be taken either way. Up to five of the lowest forms are listed, with those on the path. Other atoms than those named may lie well off their sites.", "forms": {"A": {"r2SCAN_energy_eV": 0.0, "is": "N 0.7 Å from a site of O, with a displaced O atom 1.4 Å from it. Nearest to the guest are 1 O at 1.40 Å and 3 Be at 1.57 to 1.66 Å."}, "B": {"r2SCAN_energy_eV": 0.22, "is": "N 0.5 Å from a site of O, with a displaced O atom 1.4 Å from it. Nearest to the guest are 1 O at 1.41 Å and 3 Be at 1.61 Å."}, "C": {"r2SCAN_energy_eV": 0.5, "is": "N 0.7 Å from a site of O, with a displaced O atom 1.4 Å from it. Nearest to the guest are 1 O at 1.43 Å and 3 Be at 1.57 to 1.65 Å."}, "D": {"r2SCAN_energy_eV": 0.51, "is": "N 0.6 Å from a site of O, with a displaced O atom 1.4 Å from it. Nearest to the guest are 1 O at 1.44 Å and 2 Be at 1.52 to 1.55 Å."}, "E": {"r2SCAN_energy_eV": 0.52, "is": "N 0.6 Å from a site of O, with a displaced O atom 1.4 Å from it. Nearest to the guest are 1 O at 1.43 Å and 3 Be at 1.55 to 1.67 Å."}}, "hops": [{"hop": 1, "between": ["A", "B"], "largest_moves": "N by 1.9 Å", "r2SCAN_energies_along_it_eV": [0.0, 0.44, 0.92, 1.69, 1.04, 0.54, 0.39, 0.23], "is_the_highest": true}, {"hop": 2, "between": ["B", "B"], "largest_moves": "O by 0.9 Å and N by 0.8 Å", "r2SCAN_energies_along_it_eV": [0.23, 0.32, 0.51, 0.31, 0.23]}], "a_sequence_of_hops_that_repeats": [1, 2, 1], "at_the_highest_saddle": "Nearest to the guest are 2 Be at 1.48 to 1.60 Å and 2 O at 1.72 to 1.90 Å."}, "r2SCAN_as_relaxed_by_sites_in_the_supercell_eV": {"144": 1.71, "432": 1.69, "144, for the larger cell's form and saddle": 1.74}, "structures": {"about": "The cells are the host's r²SCAN ones. The atoms are those within 4.5 Å of the guest, in Å from it, as r²SCAN relaxed them. The saddle needn't lie beside the lowest form.", "space_group": "P6_3mc (186)", "conventional_cell_ang": [[2.69, 0.0, 0.0], [-1.345, 2.33, 0.0], [0.0, 0.0, 4.37]], "supercell_ang": [[0.0, 13.979, 0.0], [-12.106, 6.99, 0.0], [0.0, 0.0, 17.479]], "lowest_form": ["N 0.00 0.00 0.00", "O 0.00 1.00 -0.98", "Be 1.47 -0.54 0.13", "Be -1.47 -0.54 0.13", "Be 0.00 0.38 1.62", "Be 0.00 2.21 -0.05", "O 1.47 -0.45 1.79", "O -1.47 -0.45 1.79", "Be 0.00 0.52 -2.40", "O 1.42 -2.04 -0.51", "O -1.42 -2.04 -0.51", "O 0.00 2.04 1.62", "Be 0.00 -2.70 0.03", "O 2.69 0.40 -0.49", "O -2.69 0.40 -0.49", "O 1.35 -0.37 -2.73", "O -1.35 -0.37 -2.73", "Be 1.35 -1.92 -2.14", "Be -1.35 -1.92 -2.14", "O 0.00 -2.70 1.70", "O 1.40 2.88 -0.52", "O -1.40 2.88 -0.52", "Be 1.36 -1.95 2.27", "Be -1.36 -1.95 2.27", "Be 2.67 1.97 0.03", "Be -2.67 1.97 0.03", "Be 2.66 0.42 -2.14", "Be -2.66 0.42 -2.14", "Be 2.71 0.40 2.26", "Be -2.71 0.40 2.26", "O 0.00 2.12 -2.87", "O 2.68 1.96 1.68", "O -2.69 1.96 1.68", "Be 1.34 2.74 2.21", "Be -1.34 2.74 2.21", "Be 1.34 2.79 -2.19", "Be -1.35 2.79 -2.19", "O 0.00 -2.69 -2.69", "Be 2.73 -2.75 0.04", "Be -2.73 -2.75 0.04", "O 0.00 0.41 3.96", "Be 4.04 -0.36 0.04", "Be -4.04 -0.36 0.04", "O 2.72 -2.73 1.70", "O -2.72 -2.73 1.70", "O 2.68 1.98 -2.70", "O -2.68 1.98 -2.70", "O 0.00 -4.27 -0.50", "O 4.06 -0.37 1.69", "O -4.06 -0.37 1.69"], "highest_saddle": ["N 0.00 0.00 0.00", "Be 1.13 -0.65 -0.69", "Be -0.81 0.47 1.29", "O 1.20 -0.69 1.02", "O -1.02 0.59 -1.49", "Be -1.97 -0.40 -0.72", "Be -0.64 1.91 -0.72", "O -2.16 -0.41 0.96", "O -0.72 2.08 0.96", "O 0.85 -2.10 -1.31", "O 2.24 0.32 -1.31", "Be 0.82 -2.10 1.49", "Be 2.23 0.34 1.49", "Be 2.05 1.84 -0.73", "Be -0.57 -2.70 -0.73", "O -0.59 -2.74 0.93", "O 2.08 1.88 0.93", "O -1.94 -1.96 -1.28", "O 0.73 2.66 -1.28", "Be -0.67 0.39 -2.97", "O -0.61 0.35 3.03", "Be -1.96 -1.95 1.44", "Be 0.70 2.68 1.44", "O 0.73 -0.42 -3.44", "Be 0.76 -1.99 -2.93", "Be 2.10 0.34 -2.93", "Be 2.15 -2.85 -0.74", "Be 3.54 -0.44 -0.74", "O -2.02 2.78 -1.27", "O -3.41 0.36 -1.27", "Be 0.74 -0.43 3.57", "O 2.17 -2.88 0.92", "O 3.58 -0.44 0.92", "Be -2.03 2.76 1.47", "Be -3.40 0.38 1.47", "O 0.75 -2.02 3.13", "O 2.13 0.36 3.13", "Be -3.32 1.92 -0.74", "O -3.35 1.93 0.92", "Be -1.95 -1.96 -2.93", "Be 0.73 2.67 -2.93", "O -1.99 -0.45 -3.52", "O -0.61 1.95 -3.52", "Be -1.95 -0.41 3.60", "Be -0.62 1.90 3.60", "O -1.95 -1.98 3.10", "O 0.74 2.68 3.10", "O 3.47 -2.00 -1.27", "Be 3.46 -2.00 1.44", "Be -3.29 -2.74 -0.74", "Be 0.73 4.21 -0.74", "O -3.30 -2.76 0.91", "O 0.74 4.24 0.91", "Be -3.31 0.35 -2.90", "Be -1.96 2.69 -2.90", "O -0.60 -2.75 -3.46", "O 2.08 1.90 -3.46"]}, "warnings_in_any_run_including_those_set_aside": {"cutoff_below_recommended": "The cutoff of 420 eV is below the recommended 500 eV.", "barrier_in_doubt": "The path is highest at an end point, so it has no barrier, to the accuracy of force_tolerance.", "neb_end_point": "The last end point is at least 0.196 eV higher than another geometry on the same side of the energy maximum, so the barrier from this end point is underestimated."}, "run_times": ["a first look at one charge, with several r²SCAN relaxations side by side, in our DFT code (145 atoms): 257 s on 16 vCPUs (AMD EPYC).", "a stretch of the search, which is many r²SCAN relaxations and elastic bands, in our DFT code, 3 runs (145 to 433 atoms): 2,385 to 6,354 s each on 16 vCPUs (AMD EPYC).", "r²SCAN single point, in our DFT code, 2 runs (145 atoms): 17 to 19 s each on 16 vCPUs (AMD EPYC).", "r²SCAN single point, at the higher cutoff and on the finer mesh, in our DFT code, 3 runs (433 atoms): 68 to 75 s each on 16 vCPUs (AMD EPYC).", "relaxations in r²SCAN and then in HSE06, in our DFT code (145 atoms): 81 s on 16 vCPUs (AMD EPYC).", "elastic bands in r²SCAN and then in HSE06, with their ends' relaxations, in our DFT code, 2 runs (145 atoms): 422 to 427 s each on 16 vCPUs (AMD EPYC).", "HSE06 single point, in our DFT code (145 atoms): 60 s on 16 vCPUs (AMD EPYC).", "r²SCAN single points that test a closed shell against spin-polarised states, in our DFT code, 3 runs (145 to 433 atoms): 43 to 184 s each on 16 vCPUs (AMD EPYC)."]}